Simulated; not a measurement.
{"formula": "Ge5Si11", "space_group": "P1", "property": "self-trapping of a carrier as a small polaron", "of": {"carrier": "hole"}, "method": {"name": "r²SCAN supercell at one k-point, searched from several distortions in PBEsol, with the carrier's self-interaction avoided by taking its energy from an orbital of the distorted, neutral cell and its forces from a run with a twentieth of it", "program": "VASP 6.6.1, with our DFT code for the permittivities", "known_error": "In 34 cases in oxides and halides, of which only three were free holes, it agreed with measurement on whether a carrier traps itself."}, "notes": ["The supercell has 64 atoms, and its images lie 10.3 Å apart. In that cell, at one mean-value k-point, away from Γ, VASP relaxed three starting distortions with PBEsol, in which none bound the hole, and then the likeliest of them with r²SCAN. In r²SCAN, at that k-point, the undistorted cell's highest filled orbital is 56% on Si and 44% on Ge, counting only what lies within spheres about the atoms.", "A starting distortion around a single atom was calculated for Ge, and for no other element.", "Only a few of the crystal's bonds and sites were distorted, so a trap elsewhere isn't ruled out."], "values": {"trapping_energy_eV": 0.0}, "structure": {"cell": {"a": 6.746, "b": 10.303, "c": 10.304, "alpha": 81.78, "beta": 83.73, "gamma": 70.9}, "sites": [["Ge", "1a", 0, 0, 0], ["Ge", "1a", 0.0012, 0.2508, 0.2502], ["Ge", "1a", 0.0026, 0.8747, 0.3741], ["Ge", "1a", 0.3693, 0.6746, 0.7389], ["Ge", "1a", 0.3714, 0.4253, 0.4812], ["Ge", "1a", 0.3719, 0.0438, 0.6136], ["Ge", "1a", 0.4946, 0.4347, 0.6924], ["Ge", "1a", 0.5025, 0.1852, 0.4356], ["Ge", "1a", 0.8723, 0.7317, 0.5513], ["Ge", "1a", 0.8784, 0.3564, 0.674], ["Si", "1a", 0.0007, 0.6251, 0.1264], ["Si", "1a", 0.0001, 0.375, 0.8794], ["Si", "1a", 0.3711, 0.2931, 0.8656], ["Si", "1a", 0.3738, 0.547, 0.1103], ["Si", "1a", 0.3793, 0.17, 0.2312], ["Si", "1a", 0.3799, 0.7965, 0.3584], ["Si", "1a", 0.379, 0.9192, 0.9876], ["Si", "1a", 0.4967, 0.8105, 0.562], ["Si", "1a", 0.4994, 0.3132, 0.0637], ["Si", "1a", 0.4984, 0.0608, 0.8182], ["Si", "1a", 0.5018, 0.9369, 0.188], ["Si", "1a", 0.502, 0.5654, 0.3093], ["Si", "1a", 0.5016, 0.6868, 0.9424], ["Si", "1a", 0.8707, 0.2367, 0.0467], ["Si", "1a", 0.8692, 0.9836, 0.7971], ["Si", "1a", 0.8729, 0.8577, 0.1716], ["Si", "1a", 0.8732, 0.4874, 0.2966], ["Si", "1a", 0.874, 0.608, 0.9261], ["Si", "1a", 0.878, 0.1089, 0.4239], ["Si", "1a", 0.9922, 0.7503, 0.7564], ["Si", "1a", 0.9958, 0.4991, 0.4983], ["Si", "1a", 0.9956, 0.1209, 0.6269]], "relaxed_in": "r²SCAN", "starting_structure": "a calculated one from the Open Quantum Materials Database"}, "ground_state": {"method": "r²SCAN", "program": "our DFT code", "energy_above_hull_meV_per_atom": 7, "magnetic_order": "none"}, "notes_on_the_results": {"notes": ["No self-trapped hole was found. From the likeliest starting structure it spread too far to count as localised in both functionals, even when the forces that it exerts on the atoms were artificially increased. So the trapping energy is given as 0. A large polaron, wider than the cell, isn't ruled out.", "The remaining notes are on the crystal's structure and ground state.", "At its size, the gap in r²SCAN is typically 20 to 40% too narrow, by our tests, and can be under half the real one."]}, "run_times": {"this_property": ["Our DFT code, r²SCAN single point (32 atoms, 18 k-points): 14 s on 16 vCPUs (AMD EPYC).", "Our DFT code, r²SCAN DFPT Γ-point phonons, permittivity and Born charges with their ground state (32 atoms, 40 k-points, 105-point k-mesh for the density and further k-points of its own for the field's response): 24 min on 16 vCPUs (AMD EPYC)."]}}